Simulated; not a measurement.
{"formula": "Cu9SbAs2S12", "space_group": "I-42m", "property": "Seebeck coefficient against doping and temperature", "of": {"carriers": "holes"}, "method": {"name": "Boltzmann equation at a constant relaxation time, on r²SCAN's bands with spin–orbit coupling", "program": "The DFT code and BoltzTraP2 26.3.1", "known_error": "In our tests on six undoped semimetals at 300 K, it had the wrong sign in four, and missed the measured coefficients by 9 to 177 μV/K. In later tests with the DFT code on ScAs and WSi₂, whose bands overlap by over 1 eV, it had the right signs, and missed their small coefficients by up to 7 μV/K. In our tests on 18 doped crystals with gaps under 1 eV in r²SCAN, it missed 76 measured coefficients by 24 μV/K in the median, and nine in ten by under 100. Our checks add no k-points between the lines that a note describes, so a value can occasionally be off by several times what they show, above all where many bands cross near an edge, as in a supercell."}, "notes": ["Each mass is that of one parabolic band with as many holes and the same conductivity or Seebeck coefficient. Those are of the holes alone, and count the undoped crystal's own among them.", "The values without an axis are for grains of all orientations side by side.", "While one sign of carrier conducts, the coefficient depends on how the relaxation time changes with energy, and not on its length. The second set of values has scattering in proportion to the density of states, which in doped crystals missed measurements by more, nearly always falling short, and sometimes had the wrong sign. Among undoped semimetals it had the measured sign in CoSi, NbP, NbAs, TaAs and ScAs, but on r²SCAN's bands not in Fe₂VAl.", "Doping only moves the Fermi level in the static crystal's bands, which is crude at 10²¹ per cm³. Phonon drag and polarons are left out, and whether the crystal can be so doped or so heated isn't calculated.", "The remaining notes are on the crystal's structure and ground state.", "r²SCAN puts Cu's and Ag's filled d levels too high, so such a compound's gap is typically 0.6 to 1.1 eV too narrow, and can close."], "caution": "Some of these results are doubtful; see the notes after them.", "structure": {"cell": {"a": 5.295, "c": 31.734}, "sites": [["Cu", "2a", 0, 0, 0], ["Cu", "4d", 0, 0.5, 0.25], ["Cu", "4e", 0, 0, 0.3316], ["Cu", "8h", 0, 0.5, 0.0864], ["Sb", "2b", 0, 0, 0.5], ["As", "4e", 0, 0, 0.1679], ["S", "8i", 0.2394, 0.2394, 0.0452], ["S", "8i", 0.2461, 0.2461, 0.2094], ["S", "8i", 0.2514, 0.2514, 0.3732]], "relaxed_in": "r²SCAN", "starting_structure": "a calculated one from the Materials Project"}, "values": {"net_doping_per_cm3": [1e+18, 1e+19, 1e+20, 1e+21], "seebeck_coefficient_microvolt_per_K": {"300 K": [37, 44, 87, 54], "600 K": [35, 39, 73, 103], "900 K": [34, 36, 58, 122]}, "seebeck_coefficient_with_scattering_by_density_of_states_microvolt_per_K": {"300 K": [-50, -49, -21, 23], "600 K": [-38, -37, -30, 31], "900 K": [-28, -28, -25, 15]}, "seebeck_coefficient_by_axis_microvolt_per_K": {"a": {"300 K": [13, 20, 71, 58], "600 K": [6, 10, 48, 105], "900 K": [4, 6, 29, 117]}, "c": {"300 K": [113, 117, 126, 46], "600 K": [139, 140, 149, 99], "900 K": [155, 156, 160, 133]}}, "conductivity_over_relaxation_time_1e18_per_ohm_m_s": {"300 K": [5.6, 5.7, 7.1, 31], "600 K": [9.9, 10, 11, 30], "900 K": [15, 15, 16, 29]}, "conductivity_over_relaxation_time_by_axis_1e18_per_ohm_m_s": {"a": {"300 K": [6.4, 6.4, 7.5, 32], "600 K": [12, 12, 12, 31], "900 K": [18, 18, 18, 31]}, "c": {"300 K": [4.0, 4.2, 6.3, 30], "600 K": [6.4, 6.5, 8.0, 27], "900 K": [9.0, 9.1, 10, 25]}}, "undoped_seebeck_coefficient_microvolt_per_K": {"300 K": 36, "600 K": 34, "900 K": 34}, "undoped_seebeck_coefficient_with_scattering_by_density_of_states_microvolt_per_K": {"300 K": -50, "600 K": -38, "900 K": -28}, "undoped_seebeck_coefficient_by_axis_microvolt_per_K": {"a": {"300 K": 12, "600 K": 6, "900 K": 4}, "c": {"300 K": 113, "600 K": 138, "900 K": 155}}, "undoped_conductivity_over_relaxation_time_1e18_per_ohm_m_s": {"300 K": 5.6, "600 K": 9.9, "900 K": 15}, "undoped_conductivity_over_relaxation_time_by_axis_1e18_per_ohm_m_s": {"a": {"300 K": 6.4, "600 K": 12, "900 K": 18}, "c": {"300 K": 4.0, "600 K": 6.4, "900 K": 9.0}}, "undoped_carriers_of_each_sign_per_cm3": {"300 K": 6.4e+19, "600 K": 1.3e+20, "900 K": 2.4e+20}, "fermi_level_below_the_valence_band_top_eV": {"300 K": [0.02, 0.02, 0.05, 0.17], "600 K": [0.0, 0.0, 0.02, 0.16], "900 K": [-0.02, -0.02, 0.0, 0.13]}, "conductivity_mass_in_electron_masses": {"300 K": [0.74, 0.74, 0.75, 0.9], "600 K": [0.84, 0.84, 0.85, 0.98], "900 K": [0.98, 0.98, 0.99, 1.1]}, "seebeck_mass_in_electron_masses": {"300 K": [2.0, 2.0, 2.0, 1.9], "600 K": [2.0, 2.0, 2.0, 2.1], "900 K": [2.1, 2.1, 2.1, 2.1]}, "highest_power_factor_over_relaxation_time_1e10_W_per_m_K2_s": {"300 K": 12, "600 K": 31, "900 K": 43}, "doping_at_that_power_factor_per_cm3": {"300 K": 5e+20, "600 K": 1e+21, "900 K": 1e+21}, "seebeck_coefficient_at_that_power_factor_microvolt_per_K": {"300 K": 86, "600 K": 103, "900 K": 122}, "overlap_of_these_bands_eV": 0.09}, "ground_state": {"method": "r²SCAN", "program": "dft", "energy_above_hull_meV_per_atom": 22, "magnetic_order": "none"}, "notes_on_the_results": {"notes": ["The undoped crystal's own electrons and holes change the coefficient by 10 μV/K or more up to 10²⁰ per cm³ at 300 K, up to 10²⁰ at 600 K and up to 10²¹ at 900 K, and the second set's often at heavier doping and lower temperature too. Those values hang on the overlap, and on giving electrons and holes the same relaxation time. r²SCAN can close a real gap. HSE06 gives these bands a gap of 0.62 eV.", "The bands have an overlap of 0.09 eV, against an overlap of 0.08 eV without spin–orbit coupling. A narrow gap or an overlap can change much with the method, and these results with it.", "The sums count the calculated bands' states within 1.2 eV of the band edges, with BoltzTraP2's limit on the Fermi function's argument (fd._FD_XMAX) set to 60. For the second set, our script finds the mean squared velocity at each energy in bins of 0.005 meV, on up to eight randomly shifted k-meshes.", "BoltzTraP2 interpolated the bands from 916 k-points that symmetry leaves distinct, and misses further points near the edges by about 2 meV. The crystal's lattice planes lie up to 15.9 Å apart, so each k-point near a band edge was put on a line of 16 across the zone, at right angles to those planes. As a check, the sums were repeated with lines of half as many, and with a Fourier series that is smoother from one line to the next, and on a coarser mesh of the interpolated bands, each time with other random shifts. That changes the given tables of Seebeck coefficients and conductivities by 3% or less, with a coefficient's size taken as at least 86 μV/K and at most 500.", "If the real crystal has a gap, even HSE06 may leave it too narrow or closed, since the structure was relaxed without one, which can move the bonds that set it.", "The undoped values hang on the overlap, and the coefficient above all on the assumption that electrons and holes have the same relaxation time. At 300, 600 and 900 K the two sets disagree even in its sign, so the bands alone don't settle it.", "The highest power factor is sought among the dopings of 10¹⁷ to 10²¹ per cm³ that give the coefficient the carriers' own sign, and leave the Fermi level within 0.5 eV of the overlap. At 600 and 900 K it is still rising at one of those limits. At 300 K its coefficient is under 100 μV/K in size, so the carriers' own conduction of heat would leave a poor thermoelectric."]}, "run_times": {"this_property": ["r²SCAN+SOC single point with band energies, 5 runs (24 atoms, 128 k-points): from 69 s (bands at 18 k-points) to 2.6 min (bands at 87 k-points) on 16 vCPUs, summing to 11 min.", "r²SCAN+SOC single point with band energies, 5 runs (24 atoms, 128 k-points): from 4.8 min to 15 min (both of those: bands at 122 k-points) on 16 vCPUs (Intel Xeon), summing to 49 min.", "BoltzTraP2, band interpolation and Boltzmann transport, 4 runs (24 atoms, 34 bands): from 49 s (592 irreducible k-points) to 84 s (916 irreducible k-points) on 4 vCPUs, summing to 4.5 min.", "Together these used 16 vCPU-hours."]}}